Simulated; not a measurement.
{"subject": "Diffusion of one W adatom on Mo(110) with Sb in a quarter of its top layer", "series": ["Adatoms on Mo(110) with Sb in a quarter of its top layer, in which the adatom changes", "W adatoms on Mo(110), with a solute in a quarter of its top layer, in which the solute changes"], "substrate": "The cell has Mo₆₀Sb₄ and one adatom, in 10.89 × 10.89 Å at 109°, and is 22.2 Å high. It was cut from the bcc crystal (a = 3.143 Å in r²SCAN+rVV10), with close-packed rows along x, and its lowest 32 atoms are held. The added element's arrangement is a chosen model, p(2×2), and wasn't compared with others, such as mixed, clustered or misfitted ones. The clean slab was relaxed in each semilocal method, also from one random shake, which found nothing lower by over 0.02 eV. No other reconstruction was tried, whatever the real face does.", "method": {"r²SCAN+rVV10": "Plane-wave PAW in the DFT code, with a cutoff of 450 eV (the middle of a smooth one), 3 × 3 k-points centred on Γ, Gaussian smearing of 0.15 eV extrapolated to zero, and a dipole correction. Spin is collinear, with a free moment. Each site and saddle is converged to 0.03 eV/Å on DFT's own forces, and each saddle's DFT curvature along its path is negative or nearly zero, unless a doubt says otherwise. Forces had an SCF tolerance of 1e-6 eV an atom, which is looser than the default. Each energy had the default, and the program's search for lower electronic states.", "PBEsol": "Converged in the same way at its own lattice constant (-0.4%), with a cutoff of 420 eV. Its points began at r²SCAN+rVV10's, and it had no search of its own for other sites or paths.", "RPBE": "Converged in the same way at its own lattice constant (+1.0%), with a cutoff of 420 eV. Its points began at r²SCAN+rVV10's, and it had no search of its own for other sites or paths.", "search": "The learned potential PET-MAD-S v1.6.0 and then PET-OMAD-S v1.0.0, corrected to this case's 67 r²SCAN+rVV10 points, proposed the structures. From 14 unlike places it found 2 sites and traced 5 paths between sites, and 5 exchanges with one surface atom, of which DFT followed the lowest if it came within about 0.6 eV of the hops. Every energy here is DFT's, but which sites a saddle joins, and the stability of each point in other directions, rest on that corrected potential.", "left_out": "The energies have no zero-point or thermal part, and no spin–orbit coupling. The cell is neutral, and the surface has no defects but those named."}, "known_errors": ["No measurement on a strained, capped, alloyed or partly covered metal was compared. Against 87 measured barriers on flat faces, mostly of metals, r²SCAN+rVV10's median error is 26% (0.08 eV), more often too high than too low, which misses our mark of 20%. Between cases that share an adatom or a substrate and differ by over 0.1 eV, it has the right order in 169 of 186 pairs, with a mean error of 47% of the mean difference. The measurements have errors too, and those of different laboratories sometimes differ severalfold. On the 67 that all three have, the median errors are 25% in r²SCAN+rVV10, 26% in PBEsol and 19% in RPBE.", "Against 26 measured adsorption energies of metal atoms, nearly all on metals, r²SCAN+rVV10's median error is 26% (0.53 eV; always guessing the measured median gives 15%), and it binds too strongly in 21. That misses our mark of 10%.", "A harder search from other starts, begun on another potential, was made for 24 random cases of this sort. It changed none of 31 barriers by over 0.03 eV, and 2 more had a value in only one of the searches. Rearranged structures are only met by chance, and it met one over 0.1 eV below the usual search's lowest in 1 of those cases. In one its lowest site was 1.6 eV (20%) higher.", "In 15 random cases on flat metals, two more layers with a finer k-mesh and more vacuum changed barriers by a mean of 0.01 eV (2% of their mean size) and at most 0.03 eV, and adsorption energies by a mean of 0.04 eV (1% or less of their mean size) and at most 0.14 eV. In 1 case the larger cell gave no barrier. In one more the two cells' lowest sites were unlike structures, 2.8 eV apart.", "In 11 random cases on flat metals, a wider cell changed barriers by a mean of 0.01 eV (3% of their mean size) and at most 0.07 eV, and adsorption energies by a mean of 0.04 eV (1% of their mean size) and at most 0.11 eV. In one more the two cells' lowest sites were unlike structures, 1.1 eV apart."], "meanings": "An adsorption energy is from the clean slab and the free atom, and is negative where the atom binds. A barrier for hopping is the highest saddle on the lowest route that was found from the adatom's lowest site to a copy of it, less that site's energy. A structure counts as rearranged, and not as a site, if an atom of the slab has left its place, or if the adatom lies over 2 Å below where it would touch the slab from above (by covalent radii). In an exchange the adatom takes a surface atom's place, and that atom becomes the adatom. Its barrier also counts from the lowest site.", "doubts": ["Some of these results are doubtful; see the notes after them."], "energies_eV": {"barrier for exchange with a surface atom": {"r²SCAN+rVV10": 0.291, "PBEsol": 0.309, "RPBE": 0.298}, "adsorption energy": {"r²SCAN+rVV10": -5.246, "PBEsol": -6.106, "RPBE": -4.993}, "energy after an exchange, from the adatom's lowest site": {"r²SCAN+rVV10": -3.368}, "adsorption energy in the rearranged structure": {"r²SCAN+rVV10": -8.8}}, "not_found": ["r²SCAN+rVV10 has no barrier for hopping in the easiest direction, as it didn't converge on a saddle at the top of the path.", "r²SCAN+rVV10 has no barrier for hopping in any other direction, as it didn't converge on a saddle at the top of the path."], "agreement_between_methods": ["The adsorption energy spans 1.113 eV among these 3 methods, or 20% of their mean size.", "They agree on the sign of each energy that more than one of them gives."], "routes_in_r²SCAN+rVV10": {"barrier for exchange with a surface atom": "On the corrected potential the Sb atom that is pushed out ends 3.4 Å from where the adatom was."}, "sites_and_saddles_in_r²SCAN+rVV10": {"lowest site": {"nearest_neighbours_A": "1 Mo at 2.44, 2 Mo at 2.48, 1 Sb at 2.69", "height_over_the_clean_slab's_outermost_atom_A": 1.24, "most_displaced_atom_of_the_slab": "Sb, by 1.19 Å, with its neighbours 1 W at 2.69, 3 Mo at 2.80, 2 Mo at 3.03 Å", "adatom's_Bader_charge_e": -0.11, "adatom's_Hirshfeld_moment_muB": 0.0, "change_in_the_work_function_eV": -0.26, "atoms_around_the_adatom_A": "W 0.00 0.00 0.00; Mo 0.96 1.36 -1.78; Mo 1.11 -1.46 -1.67; Mo -1.75 0.56 -1.67; Sb -1.54 -2.18 -0.38; Mo -0.14 -0.20 -3.90; Mo 3.57 1.19 -1.76; Mo -0.07 3.76 -1.76"}, "saddle of the exchange": {"energy_over_the_lowest_site_eV": 0.291, "nearest_neighbours_A": "1 Mo at 2.43, 2 Mo at 2.46, 1 Sb at 2.66", "height_over_the_clean_slab's_outermost_atom_A": 0.93, "most_displaced_atom_of_the_slab": "Sb, by 1.41 Å, with its neighbours 1 W at 2.66, 1 Mo at 2.72, 2 Mo at 2.79 Å", "adatom's_Bader_charge_e": -0.13, "adatom's_Hirshfeld_moment_muB": 0.0, "change_in_the_work_function_eV": -0.11, "adatom's_rough_share_of_the_motion_along_the_path": 0.42, "atoms_around_the_adatom_A": "W 0.00 0.00 0.00; Mo -1.12 -1.57 -1.48; Mo 1.73 -1.01 -1.43; Mo -1.53 1.31 -1.42; Sb 1.53 2.17 0.05; Mo 0.03 0.05 -3.55"}, "end of the exchange": {"energy_over_the_lowest_site_eV": -3.368, "nearest_neighbours_A": "2 Mo at 2.65, 3 Mo at 2.69, 1 Sb at 2.69, 1 Mo at 2.73, 1 Mo at 3.06, 2 Mo at 3.08", "height_over_the_clean_slab's_outermost_atom_A": -0.49, "most_displaced_atom_of_the_slab": "Sb, by 2.28 Å, with its neighbours 1 W at 2.69, 1 Mo at 2.73, 2 Mo at 3.04 Å", "place": "in the place of the atom that it pushed out", "adatom's_Bader_charge_e": -0.07, "adatom's_Hirshfeld_moment_muB": 0.0, "change_in_the_work_function_eV": 0.2, "atoms_around_the_adatom_A": "W 0.00 0.00 0.00; Mo -2.65 0.02 -0.08; Mo 0.91 -2.49 -0.08; Mo -0.88 -1.24 -2.22; Sb 0.96 1.35 2.12; Mo -0.84 2.56 -0.02; Mo 2.69 0.06 -0.02; Mo 0.95 1.35 -2.18; Mo -1.77 -2.50 -0.06; Mo -1.74 1.31 -2.17; Mo 1.82 -1.21 -2.17; Mo 1.92 2.72 -0.04"}, "other site 1": {"energy_over_the_lowest_site_eV": 0.033, "place": "0.3 Å from a threefold site", "nearest_neighbours_A": "2 Mo at 2.41, 1 Mo at 2.58", "height_over_the_clean_slab's_outermost_atom_A": 1.26, "most_displaced_atom_of_the_slab": "Mo, by 0.14 Å", "adatom's_Bader_charge_e": -0.11, "adatom's_Hirshfeld_moment_muB": 0.0, "change_in_the_work_function_eV": -0.39, "atoms_around_the_adatom_A": "W 0.00 0.00 0.00; Mo -1.26 -1.06 -1.76; Mo 0.58 1.54 -1.76; Mo 1.56 -1.10 -1.74; Sb -2.20 1.56 -1.23; Sb 3.30 1.57 -1.31; Sb -0.38 -3.64 -1.30; Mo -0.37 0.26 -3.93"}, "rearranged structure": {"energy_over_the_lowest_site_eV": -3.554, "nearest_neighbours_A": "1 Mo at 2.61, 1 Mo at 2.63, 1 Mo at 2.64, 1 Mo at 2.65, 1 Mo at 2.70, 1 Sb at 2.82, 1 Mo at 3.00, 2 Mo at 3.11", "height_over_the_clean_slab's_outermost_atom_A": -0.56, "most_displaced_atom_of_the_slab": "Mo, by 2.74 Å, with its neighbours 1 Mo at 2.60, 1 Mo at 2.65, 1 Mo at 2.69, 1 Mo at 2.72, 1 Sb at 2.72, 1 Mo at 2.73, 1 Sb at 2.81, 1 Mo at 3.03, 1 Mo at 3.10, 1 Mo at 3.11 Å", "adatom's_Bader_charge_e": -0.12, "adatom's_Hirshfeld_moment_muB": 0.0, "change_in_the_work_function_eV": 0.25, "atoms_around_the_adatom_A": "W 0.00 0.00 0.00; Mo 0.85 1.29 -2.10; Mo 2.63 0.02 0.12; Mo 0.80 -2.51 0.01; Mo -1.02 -1.24 -2.11; Mo -0.96 2.52 0.01; Sb -2.78 0.05 0.50; Mo 1.72 -1.25 -2.11; Mo 1.77 2.56 0.02; Mo -1.87 1.31 -2.11; Mo -1.92 -2.57 0.00"}}, "clean_surface": {"work_function_eV": {"r²SCAN+rVV10": 4.38, "PBEsol": 4.37, "RPBE": 4.13}, "top_layer's_d_band_centre_from_the_Fermi_level_eV": {"r²SCAN+rVV10": {"Mo": -0.26}}}, "free_atom": {"moment_muB": {"r²SCAN+rVV10": 6.0, "PBEsol": 6.0, "RPBE": 6.0}, "note": "Each is that method's lowest state, while the real atom has 4 unpaired electrons (by ASE's table)."}, "notes_on_the_results": {"doubts": ["r²SCAN+rVV10 converged on a lower minimum than the one given, which the search's last paths don't include, so it may have missed a lower site.", "The search met a structure in which the atom has gone beneath the surface, or displaced or reacted with its atoms, and which is 3.55 eV lower in r²SCAN+rVV10. So any barriers are those of a metastable adatom, and the barrier to that structure, which wasn't calculated, may be lower.", "In r²SCAN+rVV10 a path between sites that is lower than the hop leads down into a rearranged structure, on the corrected potential. It wasn't counted as a hop, so the atom may well sink or react before it hops, and no rates are given.", "At the lowest site one of the slab's atoms has moved by 1.2 Å, so the adatom is partly embedded or the surface has buckled under it."]}, "run_times": ["r²SCAN+rVV10 relaxation of a bulk metal in the DFT code (1 atoms): 9 s on 8 vCPUs (AMD EPYC).", "r²SCAN+rVV10 relaxation of a clean slab (64 atoms): 667 s on 16 vCPUs (AMD EPYC).", "search for sites and paths on the learned potential PET-MAD-S v1.6.0 (65 atoms): 531 s on 8 vCPUs (AMD EPYC).", "r²SCAN+rVV10 single points that steer the search in the DFT code, 9 runs (65 atoms): 143 to 596 s each on 16 vCPUs (AMD EPYC, Intel Xeon, Intel Xeon 6975P-C).", "search for sites and paths on the learned potential PET-OMAD-S v1.0.0, corrected to the DFT points so far, 10 runs (65 atoms): 215 to 977 s each on 8 vCPUs (AMD EPYC, Intel Xeon).", "r²SCAN+rVV10 points that settle a minimum, and its search for lower states, in the DFT code, 4 runs (65 atoms): 939 to 1,347 s each on 16 vCPUs (Intel Xeon).", "r²SCAN+rVV10 points that settle a saddle, and its search for lower states, in the DFT code, 10 runs (65 atoms): 460 to 1,213 s each on 16 vCPUs (AMD EPYC, Intel Xeon).", "r²SCAN+rVV10 single point of a clean slab, with the search for lower states, in the DFT code (64 atoms): 907 s on 16 vCPUs (AMD EPYC).", "r²SCAN+rVV10 states of a free atom in the DFT code (1 atoms): 31 s on 8 vCPUs (AMD EPYC).", "PBEsol relaxation of a bulk metal in the DFT code (1 atoms): 7 s on 8 vCPUs (AMD EPYC).", "PBEsol relaxation of a clean slab, 2 runs (64 atoms): 40 to 296 s each on 16 vCPUs (AMD EPYC).", "PBEsol single point of a clean slab, with the search for lower states, in the DFT code (64 atoms): 336 s on 16 vCPUs (AMD EPYC).", "PBEsol states of a free atom in the DFT code (1 atoms): 13 s on 8 vCPUs (AMD EPYC).", "PBEsol points that settle a minimum, and its search for lower states, in the DFT code (65 atoms): 448 s on 16 vCPUs (Intel Xeon).", "PBEsol points that settle a saddle, and its search for lower states, in the DFT code (65 atoms): 537 s on 16 vCPUs (AMD EPYC).", "RPBE relaxation of a bulk metal in the DFT code (1 atoms): 7 s on 8 vCPUs (AMD EPYC).", "RPBE relaxation of a clean slab, 2 runs (64 atoms): 37 to 339 s each on 16 vCPUs (AMD EPYC).", "RPBE single point of a clean slab, with the search for lower states, in the DFT code (64 atoms): 314 s on 16 vCPUs (AMD EPYC).", "RPBE states of a free atom in the DFT code (1 atoms): 13 s on 8 vCPUs (AMD EPYC).", "RPBE points that settle a minimum, and its search for lower states, in the DFT code (65 atoms): 387 s on 16 vCPUs (AMD EPYC).", "RPBE points that settle a saddle, and its search for lower states, in the DFT code (65 atoms): 437 s on 16 vCPUs (AMD EPYC).", "r²SCAN+rVV10 points that settle a minimum, and its search for lower states, in the DFT code (65 atoms): 43 s on one H100."]}